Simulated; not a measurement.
{"formula": "C5H4LiNO3S", "space_group": "P-1", "property": "relaxed structure and formation energy", "method": {"name": "r²SCAN+rVV10", "program": "dft", "known_error": "On molecular and organic crystals with hydrogen in our tests, none with a Hubbard U, it put 14 formation energies 0.1 eV per atom below their measured enthalpies, and made volumes 5% too small, on average. Its competing phases and elements may have used any of our builds. Put on one zero, their energies agreed within 0.13 meV per atom in nine of ten, but about one magnetic run in fifty ended in another state."}, "notes": ["The hull is built from a list of measured and predicted phases of these elements, in the same method. Most of those were relaxed by a learned potential and then loosely by DFT, which in a few left the potential's cell as it was.", "The formation energy leaves out zero-point energy, which matters with so much hydrogen.", "An organic compound can lie far above the hull and still keep, since its bonds change only over high barriers.", "The groups are judged by their atoms' distances, and leave out bonds to metals.", "A label such as Li1 counts that element's sites, in the structure's order.", "The formation energy is relative to bcc Li, graphite, O₂ molecules, N₂ molecules, H₂ molecules and orthorhombic S₈.", "Our list of phases has no other structure of this formula, so none was compared.", "The gap in r²SCAN+rVV10 is typically 20 to 30% too narrow, by our tests."], "values": {"formation_energy_eV_per_atom": -0.568, "energy_above_hull_meV_per_atom": 225, "cohesive_energy_eV_per_atom": 4.96, "band_gap_eV": 4.35, "gap_is_direct": false, "least_direct_gap_eV": 4.37, "density_g_per_cm3": 1.74, "volume_Å3_per_atom": 10.52, "magnetic_order": "none", "covalent_groups_of_non_metals_per_formula_unit": {"C5H4NO3S": 1}, "dimensions_of_bonding": 3, "is_polar": false, "nearest_neighbours_Å": {"C–H": 1.08, "C–N": 1.33, "C–C": 1.39, "O–S": 1.45, "Li–O": 1.87}, "neighbours": {"Li1": "3 O (1 at 1.90 and 2 at 1.94 Å) and 1 N at 2.09 Å [LiO₃N tetrahedron, angles 100 to 117°]", "Li2": "3 O (1 at 1.87 and 2 at 1.90 Å) and 1 N at 2.02 Å [LiO₃N tetrahedron, angles 103 to 116°]", "C1, C5, C7 and C8": "1 H at 1.08 Å and 2 C at 1.39 Å (C–C–C 118 to 119°)", "C2, C6, C9 and C10": "1 H at 1.08 Å, 1 N at 1.33 to 1.34 Å and 1 C at 1.39 Å (N–C–C 123°)", "C3 and C4": "2 C at 1.39 Å (119° apart) and 1 S at 1.77 to 1.78 Å", "O1, O2, O3, O4, O5 and O6": "1 S at 1.45 to 1.46 Å and 1 Li at 1.87 to 1.94 Å", "N1 and N2": "2 C at 1.33 to 1.34 Å (118° apart) and 1 Li at 2.02 to 2.09 Å", "H1, H2, H3, H4, H5, H6, H7 and H8": "1 C at 1.08 Å", "S1 and S2": "3 O at 1.45 to 1.46 Å and 1 C at 1.77 to 1.78 Å"}, "lowest_mixture_of_other_formulas": [{"formula": "(NH4)2SO4", "space_group": "Pna2_1", "share_of_atoms": 0.375, "formation_energy_eV_per_atom": -0.92, "structure_is_from": "the Materials Project"}, {"formula": "C", "share_of_atoms": 0.3}, {"formula": "Li2CO3", "space_group": "C2/c", "share_of_atoms": 0.2, "formation_energy_eV_per_atom": -2.05, "structure_is_from": "the Materials Project"}, {"formula": "(NH4)2S5", "space_group": "P2_1/c", "share_of_atoms": 0.125, "formation_energy_eV_per_atom": -0.3, "structure_is_from": "the Materials Project"}], "energy_above_that_mixture_meV_per_atom": 225}, "measured": ["Measured at 293 K: a = 7.636 Å, b = 8.870 Å, c = 10.397 Å, α = 81.57°, β = 71.49° and γ = 82.92° (Acta Crystallographica E, 2004; COD 2203458). The relaxed volume is 4.1% smaller. In the measured cell, the relaxed fractional coordinates put every atom but H within 0.20 Å of its measured place, and every H within 0.32 Å. A measured place of H is often rough, above all where it was found with X-rays, which hardly see H and put it too near the atom that it is bonded to.", "Measured: volume 10.97 Å³/atom (293 K, diffraction)."], "structure": {"cell": {"a": 7.587, "b": 8.715, "c": 10.212, "alpha": 80.5, "beta": 72.17, "gamma": 82.03}, "sites": [["Li", "2i", 0.0505, 0.1727, 0.1116], ["Li", "2i", 0.1229, 0.3202, 0.6238], ["C", "2i", 0.2705, 0.947, 0.4072], ["C", "2i", 0.2624, 0.4303, 0.905], ["C", "2i", 0.2994, 0.798, 0.4744], ["C", "2i", 0.3935, 0.7096, 0.1], ["C", "2i", 0.4072, 0.5644, 0.1785], ["C", "2i", 0.399, 0.0525, 0.6812], ["C", "2i", 0.425, 0.0236, 0.3294], ["C", "2i", 0.4163, 0.5066, 0.825], ["C", "2i", 0.445, 0.2233, 0.9787], ["C", "2i", 0.4802, 0.7307, 0.4596], ["O", "2i", 0.0376, 0.7123, 0.196], ["O", "2i", 0.0398, 0.2631, 0.483], ["O", "2i", 0.0631, 0.7467, 0.7169], ["O", "2i", 0.1655, 0.8151, 0.9544], ["O", "2i", 0.1827, 0.5302, 0.5818], ["O", "2i", 0.171, 0.9632, 0.1346], ["N", "2i", 0.2749, 0.2912, 0.9819], ["N", "2i", 0.3714, 0.1971, 0.6175], ["H", "2i", 0.1321, 1.0021, 0.4138], ["H", "2i", 0.1237, 0.4821, 0.9059], ["H", "2i", 0.2827, 0.5099, 0.2402], ["H", "2i", 0.2756, -0.0032, 0.7435], ["H", "2i", 0.4081, 0.1409, 0.277], ["H", "2i", 0.3951, 0.6201, 0.7675], ["H", "2i", 0.4512, 0.1108, 0.0419], ["H", "2i", 0.5072, 0.6142, 0.5102], ["S", "2i", 0.1107, 0.6942, 0.5808], ["S", "2i", 0.1737, 0.8084, 0.0965]], "relaxed_in": "r²SCAN+rVV10", "before_relaxation": {"source": "a measured one from the Crystallography Open Database", "space_group": "P-1", "cell": {"a": 7.636, "b": 8.87, "c": 10.397, "alpha": 81.57, "beta": 71.49, "gamma": 82.92}, "sites": [["Li", "2i", 0.0475, 0.1728, 0.1103], ["Li", "2i", 0.1333, 0.3261, 0.6222], ["C", "2i", 0.2704, 0.9342, 0.4112], ["C", "2i", 0.2799, 0.4241, 0.9101], ["C", "2i", 0.2937, 0.7921, 0.4808], ["C", "2i", 0.3819, 0.7141, 0.0975], ["C", "2i", 0.3913, 0.5749, 0.1753], ["C", "2i", 0.4, 0.0696, 0.6764], ["C", "2i", 0.4271, 0.0046, 0.333], ["C", "2i", 0.4333, 0.4959, 0.8303], ["C", "2i", 0.4564, 0.2226, 0.9812], ["C", "2i", 0.4713, 0.7261, 0.4676], ["O", "2i", 0.0283, 0.7319, 0.2014], ["O", "2i", 0.0412, 0.2755, 0.4794], ["O", "2i", 0.0455, 0.7598, 0.715], ["O", "2i", 0.1511, 0.8034, 0.9612], ["O", "2i", 0.169, 0.5361, 0.6004], ["O", "2i", 0.1755, 0.9674, 0.1175], ["N", "2i", 0.2871, 0.2894, 0.9866], ["N", "2i", 0.3766, 0.2072, 0.6098], ["H", "2i", 0.1467, 0.9894, 0.4071], ["H", "2i", 0.1502, 0.4654, 0.9113], ["H", "2i", 0.2856, 0.5225, 0.2246], ["H", "2i", 0.289, 0.0149, 0.7257], ["H", "2i", 0.4188, 0.1054, 0.2754], ["H", "2i", 0.4254, 0.6023, 0.7707], ["H", "2i", 0.467, 0.1184, 0.035], ["H", "2i", 0.4905, 0.6334, 0.5188], ["S", "2i", 0.1008, 0.6949, 0.5877], ["S", "2i", 0.1654, 0.8125, 0.0953]]}}, "notes_on_the_results": {"notes": ["DFT reaches this structure both by itself and after a learned potential has taken the relaxation's first steps. No distortion of lower symmetry was looked for, except any that an order of spins or orbitals brings, so the crystal may be unstable against one.", "Through its 3 O and 1 N, each Li shares corners with 3 S. Through its 3 O, each S shares corners with 3 Li. That count leaves out C.", "The relaxed crystal is itself among the listed phases, and the Materials Project or the COD lists a sample in its space group.", "No moments survive from a start with parallel spins.", "The band gap is indirect, from the zone-boundary point k = (0.5, 0.5, 0.5) to the zone-boundary point k = (0, 0.5, 0.5). The least direct gap lies at the zone-boundary point k = (0.5, 0.5, 0.5). Here k is in the reciprocal axes of the conventional cell."]}, "run_times": {"relaxation_and_ground_state": ["The learned potential PET-MAD, first guess at the structure, which DFT may not use (60 atoms): 32 s on 4 vCPUs (Intel Xeon).", "r²SCAN+rVV10 single point, 3 runs (60 atoms): from 23 s (18 k-points, spin-polarised) to 27 s (75 k-points) on 16 vCPUs (AMD EPYC), summing to 74 s.", "r²SCAN+rVV10 relaxation, 2 runs (60 atoms): 23 s (12 k-points, 7 steps) and 44 s (18 k-points, 11 steps) on 16 vCPUs (AMD EPYC).", "r²SCAN+rVV10 single point with band energies, 3 runs (60 atoms, 18 k-points): from 17 s (bands at 15 k-points) to 39 s (bands at 78 k-points) on 16 vCPUs (AMD EPYC), summing to 82 s.", "Together these used 62 vCPU-minutes."]}}